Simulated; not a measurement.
{"formula": "NaLiWS4", "space_group": "Cmcm", "property": "band gap", "method": {"name": "HSE06, without phonons or spin–orbit coupling, but for the values that name the coupling", "program": "dft", "known_error": "In our tests on 150 semiconductors to which it gave 1 to 4 eV, HSE06 missed the measured gap by 0.3 eV on average, and was up to about 1 eV too narrow in ionic ones."}, "notes": ["HSE06's band edges were sought on its k-mesh, at points where the ground state's bands lie at or near their edges, and where its own levels pointed to a narrower gap. So a place that symmetry doesn't fix is usually taken from those bands, and is only rough.", "The change that spin–orbit coupling makes to the gap is from HSE06 made self-consistent with it.", "Coordinates of k are in the reciprocal axes of the conventional cell."], "values": {"band_gap_eV": 2.38, "gap_type": "indirect", "valence_top_at": "zone-boundary point k = (0, 1, 0)", "conduction_bottom_at": "Γ", "least_direct_gap_eV": 2.64, "least_direct_gap_at": "near k = (0, 0.74, 0)", "band_gap_with_spin_orbit_eV": 2.38, "least_direct_gap_with_spin_orbit_eV": 2.63}, "structure": {"cell": {"a": 7.538, "b": 11.241, "c": 7.917}, "sites": [["Na", "4a", 0, 0, 0], ["Li", "4c", 0, 0.3635, 0.25], ["W", "4c", 0, 0.6357, 0.25], ["S", "8f", 0, 0.2533, 0.5243], ["S", "8g", 0.2331, 0.517, 0.25]], "relaxed_in": "r²SCAN+rVV10", "starting_structure": "a calculated one from the Alexandria database"}, "ground_state": {"method": "r²SCAN+rVV10", "program": "dft", "energy_above_hull_meV_per_atom": 61, "band_gap_eV": 1.79, "band_gap_with_spin_orbit_eV": 1.79, "magnetic_order": "none"}, "run_times": {"this_property": ["HSE06 single point with band energies, 2 runs (14 atoms): 8 s (3×3×3 k-mesh, bands at 2 k-points) and 24 s (36 k-points, bands at 3 k-points) on 16 vCPUs (Intel Xeon).", "HSE06+SOC single point with band energies (14 atoms, 3×3×3 k-mesh, bands at 2 k-points): 2.4 min on 16 vCPUs (Intel Xeon).", "Together these used 47 vCPU-minutes."]}}